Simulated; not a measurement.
{"material": "Cmcm HfTe₅(010) on F-43m NiMnSb(111)", "family": "joints between two conductors", "design": {"substrate": "NiMnSb", "film": "HfTe5", "fit": 1}, "method": "One abrupt interface between two stoichiometric slabs in vacuum, at 0 K, with the film strained to the substrate. Indices are on the axes of each space group's standard setting. Each crystal was relaxed beforehand in r²SCAN+rVV10 in VASP. The learned potential PET-MAD ranked its faces and endings, and with D3 chose the arrangement, and but for magnetic metals and some other magnets set the film's thinning and inner displacements and each slab's far face, which DFT holds as they are. r²SCAN+rVV10 in our DFT code (PAW, 480 eV, dipole correction) relaxed up to 6 Å on each side of the interface, and the same atoms of each slab alone, for up to three pairs of endings. The values are those of the pair with the highest work of separation less the cost of its two cuts, which is the potential's less what the bare slabs gain in DFT.", "check_against_measurements": {"summary": "The works were compared with published values for 30 pairs. The 6 pairs of solid elements, whose values rest on estimated surface energies, were 0.27 J/m² off (root mean square), but the 24 of a metal on a carbide, nitride or boride, mostly measured as liquid drops and then raised by 28% (the median by which the solid metals' calculated surface energies exceed their liquids' measured surface tensions), were 1.3 J/m² too high on average, and their differences hardly beat predicting none (1.15 against 1.26 J/m²). The work functions of 41 faces, nearly all of elements, were 0.31 eV off, and 0.11 eV too low on average. Works between other compounds, and the distance, are unchecked. About a fifth of the library was added after this comparison: most of its magnets, ordered alloys and semimetals, every crystal of over 24 atoms, and those with Pr, Nd or a noble gas.", "properties": {"work of separation": {"bar": "missed, with an error in a change of 1.18 J/m², against a bar of 0.45 and 1.44 for predicting no change", "least_change_taken_as_resolved": "1.45 J/m²"}, "contact potential": {"bar": "missed, with an error in a change of 0.41 eV, against a bar of 0.30 and 0.82 for predicting no change", "least_change_taken_as_resolved": "0.45 eV"}}}, "warnings": ["r²SCAN often makes a magnetic metal's moments too large, as it may NiMnSb's.", "Nothing tests how far the two crystals would react in time, or whether this interface could be grown. Other faces, endings or oxygen contents can give very different values."], "caution": "Some of these results are doubtful; see the notes after them.", "substrate": {"formula": "NiMnSb", "space_group": "F-43m", "lattice_lengths_A": [5.867, 5.867, 5.867], "face": "(111)", "cells_in_the_ending": 1, "outer_planes_before_relaxing": "Mn, Ni at 0.8 Å, Sb at 1.7 Å", "on_the_relaxed_bare_face": "each element's outermost atom lies at a depth of 0.0 Å for Mn, 0.8 Å for Ni and 1.6 Å for Sb", "bare_work_function_eV": 3.82}, "film": {"formula": "HfTe5", "space_group": "Cmcm", "lattice_lengths_A": [3.994, 14.745, 13.71], "face": "(010)", "cells_in_the_ending": 1, "outer_planes_before_relaxing": "Te₂, HfTe at 1.5 Å, Te₂ at 2.1 Å", "on_the_relaxed_bare_face": "each element's outermost atom lies at a depth of 0.0 Å for Te and 1.7 Å for Hf", "note": "The lattice lengths are the unstrained crystal's, and the bare levels the strained film's.", "bare_work_function_eV": 4.81}, "fit": "1 cell of HfTe₅(010) on 4 of NiMnSb(111), with [100] along [01-1], in 59.6 Å² and 72 atoms; the film is strained by +4.8% and +3.9% in the plane and −2.0% along its normal", "values": {"work_of_separation_J_per_m2": 1.54, "shortest_distance_across_A": 2.48, "contact_potential_eV": 0.99}, "standard_errors": {"contact_potential_eV": 0.18}, "definitions": {"work_of_separation_J_per_m2": "The energy to part the interface into two relaxed slabs, with the film still strained.", "shortest_distance_across_A": "The shortest distance between an atom of the substrate and one of the film.", "contact_potential_eV": "The film's work function less the substrate's, on the bare faces that join.", "standard_errors": "Rough allowances for tied endings, a field in a slab, charge in r²SCAN's bands or a semimetal's gap on the k-mesh. They aren't statistical, and leave out the method's own error."}, "search": ["the learned potential PET-MAD, with D3's dispersion, relaxed 32 placings, and has a work of separation of 2.29 J/m² for this one", "NiMnSb ends, before relaxing and in one cell of its face, in Mn, Ni at 0.8 Å, Sb at 1.7 Å", "HfTe₅ ends, before relaxing and in one cell of its face, in Te₂, HfTe at 1.5 Å, Te₂ at 2.1 Å", "the potential has no spin, and was given Ti in place of Mn", "in the search, magnetic NiMnSb kept its bulk's structure throughout"], "other_endings": [], "bonding": "shortest distance across 2.48 Å (Te–Ni, the film's atom first); contacts within 1.17 times their covalent radii and 0.7 Å of both atoms' shortest: Te–Ni 3.4 per nm² at 2.48–2.50 Å, Te–Mn 13.4 per nm² at 2.73–3.01 Å, Hf–Mn 1.7 per nm² at 3.38 Å", "magnetism": ["bulk NiMnSb is ferromagnetic, with 3.9 µB on Mn and 4.0 µB for each formula unit, which came lowest from 9 collinear starts in VASP's r²SCAN before it was relaxed, by 77 meV for each magnetic atom; longer and non-collinear orders weren't tried, and the real crystal's may differ", "in our DFT code's spheres, which differ from VASP's, its magnetic atoms nearest the interface have 3.9 to 4.1 µB on Mn, against 4.0 µB on Mn at the bare face; inside the slab they have 3.8 to 3.9 µB on Mn", "with spins started as in the bulk, the joined cell has 66.3 µB, and its parts 66.4"], "moments_of_the_structures_atoms_bohr_magnetons": [-0.09, 0.18, 3.81, -0.05, 0.23, 3.89, -0.05, 0.25, 3.87, -0.04, 0.31, 4.01, -0.09, 0.15, 3.81, -0.05, 0.23, 3.82, -0.05, 0.2, 3.78, -0.06, 0.19, 4.04, -0.09, 0.15, 3.81, -0.06, 0.23, 3.88, -0.05, 0.23, 3.84, -0.04, 0.19, 3.92, -0.08, 0.18, 3.81, -0.05, 0.23, 3.91, -0.05, 0.27, 3.9, -0.03, 0.28, 4.1, 0.0, 0.0, 0.0, 0.0, -0.0, -0.0, -0.0, -0.0, 0.0, 0.0, 0.0, -0.0, 0.0, 0.0, 0.01, 0.04, -0.04, -0.01, -0.01, -0.01, 0.05, -0.0, -0.02, -0.0], "structure": {"cell_A": [[4.148, 0.0, 0.0], [0.0, 14.37, 0.0], [0.0, 0.0, 40.32]], "symbols": "Sb Ni Mn Sb Ni Mn Sb Ni Mn Sb Ni Mn Sb Ni Mn Sb Ni Mn Sb Ni Mn Sb Ni Mn Sb Ni Mn Sb Ni Mn Sb Ni Mn Sb Ni Mn Sb Ni Mn Sb Ni Mn Sb Ni Mn Sb Ni Mn Te Te Te Hf Te Te Te Te Hf Te Te Te Te Te Te Hf Te Te Te Te Hf Te Te Te", "substrate_atoms": 48, "positions_from_the_learned_potential_A": [[0.0, 2.4, 7.43], [2.07, 1.2, 8.28], [2.07, 3.59, 9.13], [2.07, 1.2, 10.82], [2.07, 3.59, 11.67], [4.15, 2.4, 12.51], [0.0, 0.0, 14.21], [0.0, 2.4, 15.05], [2.07, 1.2, 15.9], [4.15, 2.4, 17.6], [2.07, 1.2, 18.44], [0.0, 0.0, 19.29], [2.07, 5.99, 7.43], [0.0, 4.79, 8.28], [0.0, 7.18, 9.13], [4.15, 4.79, 10.82], [0.0, 7.18, 11.67], [2.07, 5.99, 12.51], [2.07, 3.59, 14.21], [2.07, 5.99, 15.05], [4.15, 4.79, 15.9], [2.07, 5.99, 17.6], [4.15, 4.79, 18.44], [2.07, 3.59, 19.29], [0.0, 9.58, 7.43], [2.07, 8.38, 8.28], [2.07, 10.78, 9.13], [2.07, 8.38, 10.82], [2.07, 10.78, 11.67], [4.15, 9.58, 12.51], [0.0, 7.18, 14.21], [0.0, 9.58, 15.05], [2.07, 8.38, 15.9], [4.15, 9.58, 17.6], [2.07, 8.38, 18.44], [0.0, 7.18, 19.29], [2.07, 13.17, 7.43], [0.0, 11.98, 8.28], [0.0, 14.37, 9.13], [4.15, 11.98, 10.82], [0.0, 14.37, 11.67], [2.07, 13.17, 12.51], [2.07, 10.78, 14.21], [2.07, 13.17, 15.05], [4.15, 11.98, 15.9], [2.07, 13.17, 17.6], [4.15, 11.98, 18.44], [2.07, 10.78, 19.29], [2.07, 1.11, 32.89], [2.08, 12.75, 32.88], [0.01, 6.97, 31.52], [0.0, 14.12, 31.22], [2.07, 9.63, 30.84], [2.07, 4.23, 30.83], [0.0, 11.43, 29.74], [4.15, 2.43, 29.74], [2.08, 6.94, 29.4], [2.08, 14.16, 29.1], [0.0, 5.57, 27.73], [0.01, 8.3, 27.73], [4.15, 1.12, 25.64], [0.01, 12.76, 25.65], [2.07, 7.23, 24.55], [2.08, 14.19, 24.0], [4.12, 9.84, 23.58], [0.02, 4.47, 24.19], [2.08, 11.66, 22.12], [2.06, 2.59, 22.86], [0.0, 7.07, 22.62], [0.0, 0.18, 21.93], [4.14, 4.77, 20.87], [2.07, 8.36, 20.92]], "relaxed_positions_A": [[0.0, 2.4, 7.43], [2.07, 1.2, 8.28], [2.07, 3.59, 9.13], [2.07, 1.2, 10.82], [2.07, 3.59, 11.67], [4.15, 2.4, 12.51], [0.0, 0.0, 14.21], [0.0, 2.38, 15.07], [2.07, 1.18, 15.89], [4.15, 2.42, 17.63], [2.07, 1.22, 18.36], [0.0, 0.02, 19.22], [2.07, 5.99, 7.43], [0.0, 4.79, 8.28], [0.0, 7.18, 9.13], [4.15, 4.79, 10.82], [0.0, 7.18, 11.67], [2.07, 5.99, 12.51], [2.07, 3.59, 14.21], [2.07, 5.99, 15.0], [4.15, 4.78, 15.83], [2.07, 6.02, 17.48], [4.15, 4.85, 18.28], [2.07, 3.66, 19.28], [0.0, 9.58, 7.43], [2.07, 8.38, 8.28], [2.07, 10.78, 9.13], [2.07, 8.38, 10.82], [2.07, 10.78, 11.67], [4.15, 9.58, 12.51], [0.0, 7.18, 14.21], [-0.0, 9.59, 15.07], [2.07, 8.41, 15.89], [4.15, 9.6, 17.63], [2.07, 8.37, 18.4], [-0.0, 7.16, 19.25], [2.07, 13.17, 7.43], [0.0, 11.98, 8.28], [0.0, 14.37, 9.13], [4.15, 11.98, 10.82], [0.0, 14.37, 11.67], [2.07, 13.17, 12.51], [2.07, 10.78, 14.21], [2.07, 13.17, 15.1], [4.15, 11.98, 15.92], [2.08, 13.16, 17.72], [4.15, 11.96, 18.45], [2.08, 10.8, 19.47], [2.07, 1.14, 32.97], [2.07, 12.77, 32.97], [0.0, 7.0, 31.61], [-0.0, 14.15, 31.3], [2.07, 9.66, 30.92], [2.07, 4.25, 30.92], [-0.0, 11.45, 29.83], [4.14, 2.46, 29.83], [2.08, 6.96, 29.48], [2.07, 14.18, 29.18], [-0.0, 5.59, 27.82], [0.0, 8.33, 27.82], [4.14, 1.15, 25.72], [0.0, 12.78, 25.73], [2.07, 7.19, 24.57], [2.08, 14.2, 24.09], [4.08, 9.8, 23.65], [0.08, 4.43, 24.2], [2.12, 11.69, 22.34], [2.05, 2.56, 22.89], [-0.0, 6.99, 22.62], [0.0, 0.16, 21.95], [4.14, 4.8, 20.76], [2.06, 8.29, 20.9]], "largest_force_eV_per_A": 0.053}, "notes_on_the_results": {"warnings": ["HfTe₅ has few states at its Fermi level, which its faces, strain or doping can therefore move, and it's calculated without spin–orbit coupling. On this k-mesh its slab shows a gap of 0.35 eV, within which that level is unsure, and the standard errors allow half of it.", "The joined cell has rearranged, moving an atom of Te in HfTe₅ by 2.2 Å, and another search could end elsewhere."]}, "run_times": ["structure search with the learned potential PET-MAD and D3 (72 atoms): 159 s on 16 vCPUs (AMD EPYC).", "r²SCAN+rVV10 relaxation of a slab in our DFT code, 3 runs (24 to 72 atoms): 35 to 1,133 s each on 16 vCPUs (AMD EPYC, Intel Xeon).", "r²SCAN+rVV10 single point of a slab in our DFT code (72 atoms): 1,064 s on 60 vCPUs (Intel Xeon).", "r²SCAN+rVV10 single point of a slab in our DFT code, 2 runs (24 to 48 atoms): 126 to 421 s each on 16 vCPUs (AMD EPYC, Intel Xeon)."]}